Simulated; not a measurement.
{"formula": "Bi2FeInO6", "space_group": "R3", "property": "phonon spectrum", "method": {"name": "harmonic phonons by finite displacements in r²SCAN+U", "program": "The DFT code for the forces and phonopy 4.13 for the interpolation, with our own scripts for the force constants and sums", "known_error": "In our tests of r²SCAN on magnetic insulators, mostly with a U, the highest optical frequency at Γ, without any longitudinal shift, was typically 1% from the measured one and at worst 35% (17 crystals), and the entropy, which lacks the spins' part, up to 22% too low (4)."}, "notes": ["The force constants are from frozen waves at 8 distinct wavevectors, on a superlattice that is at least 11 Å across.", "Its magnetic state has less symmetry than its space group, as has any distortion that comes with it, which can split modes, and where it makes two kinds of one named point, the softer is listed.", "The LO–TO splitting is from Born charges and ε∞ found by perturbation theory with PBEsol+U, on the crystal as relaxed in PBEsol+U, with a U of 3.5 eV on Fe, so the longitudinal modes and the highest frequency are less sure than the rest.", "The sums over the modes are given whether or not the crystal survives to each temperature, and leave out anharmonicity, thermal expansion and the spins' part.", "An instability between the calculated wavevectors could be missed, as could a weak one to a uniform strain.", "The Debye temperature is that of a Debye spectrum with the same mean frequency, and can lie far from the usual one, which rests on the sound waves.", "The dispersion's lines are in the reciprocal axes of the conventional cell, and run from Γ up to the wave that doubles the primitive cell. A point with * is interpolated, which is least sure for the lowest branches, and can make a real mode imaginary. At ζ = 0 the longitudinal modes have their shift for that direction. The moments make some equivalent directions unlike. Each line is only one of those, and its indices don't say which.", "Wavevectors q are in the reciprocal axes of the conventional cell.", "The vibrations are calculated without spin–orbit coupling, which can shift them with such heavy atoms.", "The remaining notes are on the crystal's structure and ground state.", "In our tests on oxides, the gap in r²SCAN with a U missed measured ones by 0.5 eV on average, and was about as often too wide as too narrow.", "r²SCAN+U can choose the wrong magnetic order, or give one to a crystal that really has none."], "structure": {"cell": {"a": 5.732, "c": 14.276}, "sites": [["Bi", "3a", 0, 0, 0], ["Bi", "3a", 0, 0, 0.4986], ["Fe", "3a", 0, 0, 0.2174], ["In", "3a", 0, 0, 0.7186], ["O", "9b", 0.0976, 0.3484, 0.2776], ["O", "9b", 0.0997, 0.7285, 0.7812]], "relaxed_in": "r²SCAN+U (U = 2.5 eV on Fe)", "starting_structure": "a calculated one from the Alexandria database"}, "values": {"has_imaginary_modes": false, "highest_frequency_cm-1": 636, "optical_frequencies_at_gamma_cm-1": [80, 80, 108, 136, 136, 149, 215, 215, 217, 254, 257, 257, 273, 273, 283, 311, 326, 326, 368, 369, 418, 419, 470, 517, 517, 531, 636], "frequencies_at_zone_boundary_cm-1": {"q = (1/2, 0, 1/2)": [47, 55, 73, 74, 82, 86, 150, 163, 172, 181, 211, 220, 232, 241, 266, 274, 290, 293, 330, 335, 365, 375, 419, 441, 462, 495, 504, 512, 605, 622], "q = (0, 1/2, 1)": [51, 59, 71, 74, 87, 112, 129, 144, 153, 164, 205, 217, 229, 240, 259, 272, 276, 295, 335, 352, 371, 380, 419, 465, 477, 499, 515, 527, 571, 613], "q = (0, 0, 3/2)": [56, 56, 68, 68, 82, 97, 167, 167, 178, 202, 202, 216, 238, 238, 260, 265, 266, 274, 353, 353, 374, 374, 441, 442, 475, 496, 497, 506, 601, 617]}, "dispersion_cm-1": {"(ζ, 0, 0)": {"ζ = 0": [0, 0, 0, 80, 90, 108, 136, 149, 154, 215, 217, 235, 254, 257, 266, 273, 283, 311, 323, 326, 356, 368, 404, 418, 460, 470, 517, 531, 574, 636], "ζ = 3/4*": [43, 64, 73, 76, 86, 94, 137, 168, 176, 195, 212, 220, 226, 243, 252, 272, 278, 296, 327, 350, 360, 380, 434, 438, 474, 490, 508, 519, 587, 621], "ζ = 3/2": [51, 59, 71, 74, 87, 112, 129, 144, 153, 164, 205, 217, 229, 240, 259, 272, 276, 295, 335, 352, 371, 380, 419, 465, 477, 499, 515, 527, 571, 613]}, "(ζ, ζ, 0)": {"ζ = 0": [0, 0, 0, 80, 90, 108, 136, 149, 154, 215, 217, 235, 254, 257, 266, 273, 283, 311, 323, 326, 356, 368, 404, 418, 460, 470, 517, 531, 574, 636], "ζ = 1/3*": [58, 63, 69, 78, 83, 90, 143, 154, 172, 183, 204, 216, 226, 250, 263, 274, 287, 298, 333, 345, 358, 374, 415, 438, 476, 501, 507, 521, 595, 614], "ζ = 1/2": [51, 59, 71, 74, 87, 112, 129, 144, 153, 164, 205, 217, 229, 240, 259, 272, 276, 295, 335, 352, 371, 380, 419, 465, 477, 499, 515, 527, 571, 613]}, "(0, 0, ζ)": {"ζ = 0": [0, 0, 0, 80, 80, 108, 136, 136, 159, 215, 215, 244, 257, 257, 258, 273, 273, 291, 326, 326, 368, 369, 418, 419, 455, 493, 517, 517, 556, 636], "ζ = 3/4*": [31, 36, 68, 79, 79, 101, 142, 153, 162, 206, 217, 232, 233, 253, 256, 271, 280, 285, 325, 345, 364, 382, 425, 434, 466, 499, 503, 514, 574, 632], "ζ = 3/2": [56, 56, 68, 68, 82, 97, 167, 167, 178, 202, 202, 216, 238, 238, 260, 265, 266, 274, 353, 353, 374, 374, 441, 442, 475, 496, 497, 506, 601, 617]}}, "density_of_states": {"bin_width_cm-1": 40, "percent_of_modes": [1, 12, 7, 6, 7, 11, 11, 6, 8, 5, 5, 5, 8, 2, 3, 3]}, "mean_frequency_cm-1": 286, "mean_frequency_by_element_cm-1": {"Bi": 99, "Fe": 239, "In": 177, "O": 374}, "debye_temperature_of_the_mean_frequency_K": 548, "widest_gap_cm-1": 25, "branch_groups": [{"branches": 6, "range_cm-1": [0, 112], "kinetic_energy_percent": {"Bi": 81}}, {"branches": 16, "range_cm-1": [126, 382], "kinetic_energy_percent": {"O": 62, "Fe": 16, "In": 15}}, {"branches": 6, "range_cm-1": [404, 531], "kinetic_energy_percent": {"O": 95}}, {"branches": 2, "range_cm-1": [556, 636], "kinetic_energy_percent": {"O": 96}}], "zero_point_energy_meV_per_atom": 53.2, "vibrational_free_energy_meV_per_atom": {"50 K": 53, "100 K": 50, "200 K": 37, "298 K": 16, "600 K": -88, "1000 K": -283}, "vibrational_entropy_J_per_K_mol_atoms": {"50 K": 2.6, "100 K": 7.5, "200 K": 17.0, "298 K": 24.7, "600 K": 40.4, "1000 K": 52.7}, "isochoric_heat_capacity_J_per_K_mol_atoms": {"50 K": 4.5, "100 K": 10.0, "200 K": 17.4, "298 K": 20.7, "600 K": 23.7, "1000 K": 24.5}, "isochoric_specific_heat_at_298_K_J_per_g_K": 0.303, "mean_on_site_force_constant_N_per_m": {"Bi": 178, "Fe": 217, "In": 271, "O": 149}, "rms_displacement_along_one_axis_at_298_K_Å": {"Bi": 0.087, "Fe": 0.077, "In": 0.076, "O": 0.094}, "rms_displacement_along_one_axis_at_0_K_Å": {"Bi": 0.032, "Fe": 0.04, "In": 0.033, "O": 0.059}, "rms_displacement_by_axis_at_298_K_Å": {"Bi": {"c": 0.084, "perpendicular to c": 0.088}, "Fe": {"c": 0.082, "perpendicular to c": 0.075}, "In": {"c": 0.08, "perpendicular to c": 0.074}, "O": {"c": 0.095, "perpendicular to c": 0.093}}}, "ground_state": {"method": "r²SCAN+U", "program": "dft", "energy_above_hull_meV_per_atom": 38, "magnetic_order": "antiferromagnetic"}, "notes_on_the_results": {"notes": ["The optical frequencies at Γ are without the shift of the longitudinal modes, which takes none above the highest.", "The zone's boundary is listed only where a wave doubles the cell. The softest mode there has 68% of its kinetic energy on Bi, 15% on O and 14% on In. O moves furthest.", "The forces are those of its calculated antiferromagnetic order at 0 K."]}, "run_times": {"this_property": ["r²SCAN+U single point, 280 runs (spin-polarised): from 13 s (20 atoms, 96 k-points) to 83 s (40 atoms, 48 k-points) on 16 vCPUs, summing to 3.3 h.", "PBEsol+U single point (20 atoms, 36 k-points, spin-polarised): 22 s on 4 vCPUs (AMD EPYC).", "PBEsol+U single point (20 atoms, 150 k-points, spin-polarised): 33 s on 16 vCPUs (AMD EPYC).", "PBEsol+U relaxation (20 atoms, 36 k-points, spin-polarised, 6 steps): 15 s on 16 vCPUs (AMD EPYC).", "PBEsol+U single point with band energies, 5 runs (20 atoms, 150 k-points, spin-polarised): from 29 s (bands at 15 k-points) to 64 s (bands at 76 k-points) on 16 vCPUs, summing to 3.5 min.", "PBEsol+U DFPT permittivity and Born charges with their ground state (20 atoms, 60 k-points, further k-points of its own for the field's response, spin-polarised): 2.9 min on 16 vCPUs (AMD EPYC).", "phonopy, phonon spectrum and thermal properties from given force constants (10 atoms): 6 s on 4 vCPUs (AMD EPYC).", "phonopy, phonon density of states from given force constants (10 atoms): 3 s on 4 vCPUs (AMD EPYC).", "phonopy, phonon dispersion from given force constants (10 atoms): 1 s on 4 vCPUs (AMD EPYC).", "Together these used 55 vCPU-hours."]}}